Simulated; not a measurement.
{"material": "amorphous SiO₂/largely crystalline HfO₂ with an oxide layer of 50% Dy and 50% Zr, at 10.9×10¹⁴ cations/cm²", "family": "thinner and thicker dipole layers between amorphous silica and largely crystalline hafnia", "design": {"dopant": "Dy", "codopant": "Zr", "share": 50, "cations": 12}, "added_cations_1e14_per_cm2": {"Dy": 5.44, "Zr": 5.44}, "method": "Learned potentials made this structure. NEP89 quenched the two films, and PET-MAD relaxed them, and then, with every mass set to 25 u, melted the middle of the stack at 5000 K, held it at 3200 K for 4.5 ps, cooled it to 1400 K in 9 ps and then to 100 K, and relaxed it. r²SCAN in our DFT code at 500 eV (PAW, Γ point, dipole correction) then relaxed it for up to 12 steps, towards 0.12 eV/Å. Atoms tagged 0 stayed where the potentials put them, and those tagged 2 moved as one body. The undoped stacks' and crystalline oxides' values were calculated beforehand in our DFT code, with the same PAW files. A threshold shift is the vacuum step of a blank, which is the same stack with a layer of HfO₂, less this stack's. The learned potential is poor for open 4f shells, so it melted Y in place of Dy, and only the DFT relaxation tells the two apart. There Dy is trivalent, with its 4f electrons held in the core, so their levels are left out of the gap. The blank's layer has as many cations as this one. What HSE06 adds to the blank is taken from a blank with eight. No cell was tested for whether bonds still join the silica to the hafnia.", "check_against_measurements": "At this dose the method failed its check. With La, Al and Y, mean shifts from the blank were 0.37 V off, where predicting no shift gives 0.29, though the three came out in the measured order. From the stack with no layer, which wasn't the check's zero, they were 0.20 V off. The measured values were interpolated or scaled from other doses, and the other elements and quantities are unchecked at this one. Measured with Dy alone, in other stacks: about −0.25 V from a 1 nm cap, of which an unknown share reached the interface (Van Elshocht et al., Journal of Vacuum Science and Technology B 27, 209, 2009). No measured shift was compared for Zr.", "limits": "There is no silicon channel, gate metal or fixed charge, and the layer was put at the interface by hand. The potentials have no explicit long-range electrostatics. PET-MAD's energies favour large dipoles more than r²SCAN's do, so it probably exaggerates differences between layers. The slab's free faces can set its gap. The melt's height is fixed by an assumed volume for each oxide, which the added thickness mostly repeats.", "note": "This is one small glass. Its step scatters from glass to glass by 0.6 to 1.2 V, depending on the layer, so only the mean of many is a prediction. A state's shares are as our DFT code divides it among the atoms, and another division would give other shares.", "caution": "Some of these results are doubtful; see the notes after them.", "zero_of_the_shifts": "The blank only adds HfO₂ to HfO₂, which should shift nothing, yet its vacuum step lies 0.41 ± 0.05 V from that of the stack with no layer, for an unknown cause. So the zero of these shifts is unsure by about that much, and those from the blank were mostly more negative than the measured ones. This layer's mean shift is negative from the blank and positive from the stack with no layer, so the calculation doesn't show which way it moves a threshold.", "threshold_shift_of_all_cells_V": {"mean": -0.297, "standard_error": 0.068, "cells": 128, "mean_from_the_stack_with_no_layer": 0.113}, "r2SCAN": {"vacuum_step_hafnia_less_silica_eV": -1.416, "slab_gap_eV": 4.015, "highest_filled_state_shares": {"O": 0.96, "Si": 0.04, "Hf": 0.0, "Zr": 0.0, "Dy": 0.01}, "lowest_empty_state_shares": {"O": 0.36, "Si": 0.0, "Hf": 0.14, "Zr": 0.46, "Dy": 0.03}, "threshold_shift_V": 0.332, "largest_force_left_eV_per_angstrom": 0.069, "dopants": {"Dy": {"effective_coordination_number": 5.57, "oxygen_bond_angstrom": 2.288, "share_of_its_oxygens_on_Si": 0.54, "share_of_its_oxygens_on_Hf": 0.36}, "Zr": {"effective_coordination_number": 5.21, "oxygen_bond_angstrom": 2.072, "share_of_its_oxygens_on_Si": 0.35, "share_of_its_oxygens_on_Hf": 0.46}}, "Si_O_Si_bridges": 40, "oxygens_on_one_Si": 16, "O_O_bonds": 0}, "structure_from_the_learned_potentials": {"cell_angstrom": [10.5, 10.5, 31.0], "elements": "O O O Si O O Si O O Si Si Si O O Si Si O Si O Si O Si Si Si O O Si O Si O O O Si Si O O Si O O Si O O Si O O O O O O O O O O Si O Si Si O O Si O O O O O O O O Si O O O O O O O Hf Hf Hf Hf Hf Hf O Hf O Hf O O O O Hf O Hf O O O Hf O O Hf O O O O O O Hf Hf O O O O Hf Hf O O O O O O O O O O Hf O O O O O Hf Hf Hf Hf O Hf O Hf O O O O O Hf O Zr O O Zr Dy O O O O O Dy O O Dy Zr O O Dy Dy Zr O O Dy O Zr O O O O Zr O O", "tags": "100100001000001110111101111100100010100001000010111100110001100001110101211222212111111212221122221122111111212121212111212221212211222212121221111111111111111111111111111111111", "positions_angstrom": [[1.551, 9.382, 13.712], [1.394, 6.51, 7.675], [8.62, 4.161, 5.417], [0.421, 2.96, 14.597], [8.257, 10.079, 8.957], [5.277, 7.773, 5.889], [3.845, 8.242, 6.457], [9.301, 0.424, 6.856], [4.451, 10.44, 11.901], [4.896, 7.31, 9.168], [1.675, 0.043, 9.043], [8.517, 4.153, 8.545], [9.757, 8.275, 7.589], [2.667, 0.768, 8.006], [8.535, 0.021, 10.534], [7.699, 2.924, 10.752], [7.375, 1.197, 14.133], [6.628, 7.547, 6.743], [4.362, 6.141, 10.198], [3.416, 0.999, 11.227], [4.038, 1.965, 10.114], [0.496, 10.215, 14.635], [4.367, 3.67, 6.46], [5.736, 9.423, 11.523], [0.289, 7.238, 9.931], [4.417, 3.017, 13.836], [5.475, 5.671, 14.485], [0.113, 3.527, 16.087], [2.022, 5.938, 6.292], [6.277, 7.185, 8.31], [5.233, 8.507, 10.283], [3.202, 4.806, 6.326], [3.911, 0.792, 6.995], [8.727, 9.536, 7.507], [6.509, 2.517, 9.741], [3.847, 7.892, 8.061], [3.063, 3.322, 13.021], [3.892, 2.138, 6.037], [4.679, 3.568, 8.049], [0.535, 7.675, 8.395], [0.061, 2.708, 6.586], [7.082, 3.351, 12.16], [7.195, 4.681, 6.088], [7.486, 8.92, 6.675], [1.434, 8.998, 8.639], [0.747, 5.16, 5.575], [5.605, 9.805, 15.324], [3.81, 9.864, 6.214], [5.065, 5.764, 12.905], [8.666, 1.622, 10.926], [3.026, 7.34, 12.254], [2.883, 10.462, 18.104], [7.202, 4.192, 7.626], [10.064, 4.243, 6.237], [0.524, 1.341, 14.47], [3.862, 6.004, 11.809], [5.148, 2.332, 8.978], [7.341, 6.294, 6.026], [0.371, 0.977, 8.842], [2.294, 0.659, 16.729], [2.239, 10.494, 10.572], [2.702, 7.331, 5.703], [9.688, 4.899, 7.688], [8.979, 2.593, 8.662], [5.714, 4.137, 5.61], [3.471, 0.606, 15.632], [4.629, 4.89, 15.696], [8.279, 4.364, 10.125], [9.943, 1.676, 7.71], [3.056, 4.574, 11.963], [5.21, 1.019, 7.991], [2.646, 1.929, 12.267], [9.89, 0.86, 25.583], [1.392, 9.535, 19.972], [9.747, 1.892, 21.235], [1.141, 3.253, 23.567], [2.893, 4.67, 24.048], [1.14, 2.008, 25.155], [8.146, 7.252, 25.158], [8.162, 8.547, 17.94], [6.393, 4.672, 24.047], [8.061, 3.041, 21.421], [8.338, 7.16, 19.604], [8.172, 8.337, 21.397], [7.7, 3.086, 16.211], [1.106, 2.977, 21.447], [9.938, 9.667, 21.744], [8.152, 8.502, 23.575], [8.092, 4.574, 20.14], [1.142, 5.781, 23.767], [9.893, 9.917, 24.061], [1.144, 8.502, 23.574], [9.856, 5.662, 20.174], [1.281, 1.628, 19.73], [9.896, 8.549, 25.537], [2.892, 8.551, 25.531], [8.142, 2.006, 25.153], [2.89, 3.303, 25.523], [6.495, 5.549, 18.05], [6.305, 5.635, 20.08], [9.891, 3.302, 25.528], [4.641, 0.532, 23.764], [7.428, 1.983, 19.549], [4.69, 9.688, 19.955], [6.404, 9.628, 21.949], [4.635, 6.94, 19.776], [4.67, 8.248, 21.418], [2.89, 5.74, 20.046], [4.644, 5.785, 23.76], [9.976, 4.389, 21.868], [6.39, 3.302, 25.519], [2.83, 4.406, 21.868], [2.89, 9.919, 24.057], [2.97, 0.449, 20.304], [2.897, 6.108, 25.576], [3.479, 8.481, 16.554], [8.144, 0.529, 23.768], [7.985, 9.867, 19.879], [2.812, 1.873, 21.768], [6.388, 1.874, 21.892], [2.892, 0.862, 25.579], [7.825, 10.285, 16.727], [1.14, 0.53, 23.77], [4.639, 3.259, 23.564], [6.391, 9.92, 24.056], [6.276, 4.404, 21.872], [6.394, 6.109, 25.575], [6.474, 7.152, 21.504], [8.148, 3.253, 23.566], [8.144, 5.782, 23.764], [6.268, 0.533, 20.442], [4.557, 3.116, 21.473], [4.64, 2.008, 25.149], [4.645, 7.255, 25.154], [9.892, 6.107, 25.58], [9.893, 4.668, 24.052], [9.635, 3.45, 13.741], [1.144, 7.254, 25.159], [1.205, 4.257, 19.823], [6.395, 8.551, 25.528], [2.965, 9.66, 21.935], [4.643, 8.507, 23.572], [6.389, 0.862, 25.577], [1.103, 8.203, 21.508], [1.005, 6.934, 19.838], [7.712, 3.183, 13.985], [7.001, 5.068, 14.61], [7.064, 10.226, 11.173], [0.507, 3.18, 18.038], [1.013, 8.52, 11.5], [6.051, 8.83, 13.002], [9.684, 1.691, 18.211], [9.854, 4.877, 18.214], [4.558, 4.441, 19.907], [2.889, 7.137, 21.577], [8.206, 5.251, 16.768], [1.072, 10.163, 16.255], [9.497, 9.635, 14.497], [4.702, 6.652, 17.24], [7.452, 9.854, 14.516], [10.033, 9.262, 18.356], [5.577, 1.419, 17.334], [3.973, 8.787, 14.207], [1.587, 8.32, 17.976], [10.111, 0.242, 19.83], [6.076, 8.485, 17.847], [2.191, 2.259, 17.061], [4.267, 2.74, 15.952], [8.608, 7.329, 16.539], [4.9, 9.937, 17.155], [9.763, 9.723, 11.184], [1.856, 3.573, 14.115], [4.598, 1.678, 20.012], [5.279, 7.167, 15.065], [7.646, 1.635, 17.509], [2.704, 6.271, 18.087], [9.821, 7.117, 21.72]]}, "structure_after_r2SCAN": {"cell_angstrom": [10.5, 10.5, 31.0], "elements": "O O O Si O O Si O O Si Si Si O O Si Si O Si O Si O Si Si Si O O Si O Si O O O Si Si O O Si O O Si O O Si O O O O O O O O O O Si O Si Si O O Si O O O O O O O O Si O O O O O O O Hf Hf Hf Hf Hf Hf O Hf O Hf O O O O Hf O Hf O O O Hf O O Hf O O O O O O Hf Hf O O O O Hf Hf O O O O O O O O O O Hf O O O O O Hf Hf Hf Hf O Hf O Hf O O O O O Hf O Zr O O Zr Dy O O O O O Dy O O Dy Zr O O Dy Dy Zr O O Dy O Zr O O O O Zr O O", "tags": "100100001000001110111101111100100010100001000010111100110001100001110101211222212111111212221122221122111111212121212111212221212211222212121221111111111111111111111111111111111", "positions_angstrom": [[1.32, 9.384, 13.56], [1.394, 6.51, 7.675], [8.62, 4.161, 5.417], [0.102, 2.961, 14.309], [8.257, 10.079, 8.957], [5.277, 7.773, 5.889], [3.845, 8.242, 6.457], [9.301, 0.424, 6.856], [4.396, 10.464, 11.907], [4.896, 7.31, 9.168], [1.675, 0.043, 9.043], [8.517, 4.153, 8.545], [9.757, 8.275, 7.589], [2.667, 0.768, 8.006], [8.491, 0.043, 10.529], [7.641, 2.933, 10.727], [7.124, 1.199, 14.049], [6.628, 7.547, 6.743], [4.294, 6.134, 10.125], [3.368, 1.017, 11.206], [4.061, 1.978, 10.135], [0.199, 10.237, 14.382], [4.367, 3.67, 6.46], [5.674, 9.434, 11.494], [0.235, 7.197, 9.895], [4.138, 3.023, 13.715], [5.209, 5.685, 14.331], [-0.278, 3.466, 15.806], [2.022, 5.938, 6.292], [6.277, 7.185, 8.31], [5.178, 8.521, 10.264], [3.202, 4.806, 6.326], [3.911, 0.792, 6.995], [8.727, 9.536, 7.507], [6.553, 2.473, 9.638], [3.847, 7.892, 8.061], [2.806, 3.35, 12.875], [3.892, 2.138, 6.037], [4.679, 3.568, 8.049], [0.535, 7.675, 8.395], [0.061, 2.708, 6.586], [6.808, 3.341, 12.03], [7.195, 4.681, 6.088], [7.486, 8.92, 6.675], [1.434, 8.998, 8.639], [0.747, 5.16, 5.575], [5.268, 9.832, 15.173], [3.81, 9.864, 6.214], [4.889, 5.714, 12.744], [8.606, 1.639, 10.952], [2.904, 7.358, 12.132], [2.444, 10.495, 17.856], [7.202, 4.192, 7.626], [10.064, 4.243, 6.237], [0.246, 1.35, 14.139], [3.694, 5.997, 11.68], [5.148, 2.332, 8.978], [7.341, 6.294, 6.026], [0.371, 0.977, 8.842], [1.915, 0.728, 16.483], [2.25, 10.464, 10.55], [2.702, 7.331, 5.703], [9.688, 4.899, 7.688], [8.979, 2.593, 8.662], [5.714, 4.137, 5.61], [3.124, 0.654, 15.427], [4.338, 4.893, 15.514], [8.256, 4.363, 10.126], [9.943, 1.676, 7.71], [2.834, 4.601, 11.818], [5.21, 1.019, 7.991], [2.452, 1.942, 12.123], [9.406, 0.916, 25.278], [0.945, 9.574, 19.696], [9.289, 1.942, 20.951], [0.656, 3.309, 23.262], [2.409, 4.727, 23.743], [0.656, 2.064, 24.85], [7.662, 7.309, 24.853], [7.721, 8.555, 17.69], [5.908, 4.728, 23.742], [7.595, 3.08, 21.122], [7.89, 7.192, 19.331], [7.694, 8.389, 21.107], [7.188, 3.142, 16.044], [0.632, 3.02, 21.157], [9.464, 9.712, 21.448], [7.668, 8.558, 23.27], [7.616, 4.628, 19.864], [0.658, 5.837, 23.463], [9.409, 9.973, 23.756], [0.66, 8.558, 23.27], [9.386, 5.7, 19.888], [0.818, 1.666, 19.445], [9.412, 8.605, 25.232], [2.408, 8.607, 25.226], [7.658, 2.062, 24.848], [2.406, 3.359, 25.218], [6.044, 5.604, 17.814], [5.823, 5.684, 19.82], [9.407, 3.358, 25.223], [4.157, 0.588, 23.459], [7.023, 2.024, 19.292], [4.227, 9.736, 19.624], [5.916, 9.694, 21.638], [4.152, 6.984, 19.494], [4.19, 8.31, 21.11], [2.404, 5.788, 19.766], [4.159, 5.841, 23.455], [9.509, 4.438, 21.57], [5.905, 3.358, 25.214], [2.356, 4.467, 21.574], [2.406, 9.975, 23.752], [2.502, 0.505, 20.022], [2.412, 6.164, 25.271], [3.07, 8.502, 16.306], [7.66, 0.585, 23.464], [7.523, 9.91, 19.589], [2.336, 1.928, 21.486], [5.912, 1.926, 21.591], [2.407, 0.918, 25.274], [7.496, 10.282, 16.513], [0.655, 0.586, 23.465], [4.155, 3.315, 23.259], [5.907, 9.976, 23.751], [5.789, 4.455, 21.575], [5.909, 6.165, 25.27], [6.001, 7.216, 21.211], [7.663, 3.309, 23.262], [7.66, 5.838, 23.459], [5.797, 0.6, 20.132], [4.075, 3.17, 21.178], [4.156, 2.064, 24.844], [4.161, 7.311, 24.849], [9.408, 6.163, 25.275], [9.409, 4.724, 23.747], [9.324, 3.452, 13.445], [0.659, 7.31, 24.854], [0.76, 4.293, 19.538], [5.91, 8.607, 25.223], [2.515, 9.718, 21.637], [4.159, 8.563, 23.267], [5.905, 0.918, 25.272], [0.614, 8.239, 21.215], [0.523, 6.975, 19.551], [7.423, 3.178, 13.851], [6.741, 5.119, 14.448], [7.026, 10.212, 11.179], [0.092, 3.197, 17.761], [0.943, 8.516, 11.408], [5.922, 8.767, 12.94], [9.268, 1.698, 17.927], [9.409, 4.876, 17.937], [4.077, 4.485, 19.604], [2.405, 7.199, 21.282], [7.741, 5.313, 16.555], [0.685, 10.244, 16.02], [9.219, 9.63, 14.258], [4.24, 6.659, 17.002], [7.176, 9.825, 14.402], [9.597, 9.267, 18.11], [5.21, 1.357, 17.222], [3.696, 8.819, 14.027], [1.146, 8.385, 17.711], [9.659, 0.27, 19.546], [5.655, 8.473, 17.626], [1.845, 2.326, 16.836], [3.992, 2.746, 15.825], [8.126, 7.396, 16.231], [4.465, 9.917, 16.98], [9.74, 9.766, 11.145], [1.542, 3.61, 13.897], [4.121, 1.737, 19.734], [4.924, 7.173, 14.883], [7.263, 1.636, 17.266], [2.219, 6.301, 17.805], [9.338, 7.16, 21.443]]}, "notes_on_the_results": {"known_limit": "Where our DFT code holds a lanthanide's 4f shell in the core, it uses pslibrary's PAW files with an added f projector. That projector was set by agreement with VASP, so a repeat in VASP isn't wholly independent. "}, "run_times": ["melt and quench of 2 cells with the learned potential PET-MAD, 64 runs (177 atoms): 2,281 to 5,021 s each on 4 vCPUs (AMD EPYC, Intel Xeon).", "r²SCAN relaxation in our DFT code, 128 runs (177 atoms): 111 to 1,542 s each on 16 vCPUs (AMD EPYC, Intel Xeon).", "HSE06 single point in our DFT code, 4 runs (177 atoms): 526 to 774 s each on 16 vCPUs (AMD EPYC)."]}